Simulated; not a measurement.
{"formula": "Ag13Al2", "space_group": "P-1", "property": "orbital make-up of the electronic states", "method": {"name": "r²SCAN, with Löwdin's projections of the states", "program": "our DFT code", "known_error": "In our tests on 61 crystals, our DFT code and VASP agreed within 0.05 eV on a centre and 1 point on a share nine times in ten, but another choice of orbitals often changes a share by 10 to 60% of itself, and typically moves a centre by 0.1 eV, or by 0.3 for an early metal's d and 0.7 for a metal's p."}, "notes": ["Our DFT code projects the states on free atoms' orbitals, made orthogonal by Löwdin's method, and our own script averages over energy, so counts and shares are approximate.", "A shell's centre is the mean energy of the middle 80% of its filled states, over all its element's atoms, and its marks are the means around their 10% and 90% points. Its count includes its share of the bonds, so a formally empty shell has one too.", "Energies are from the Fermi level, and states are counted down to −12 eV, or −17 for Al 3p. A shell may have gaps between its marks, so its centre is a mean and needn't be a level. Weight in a distant band can pull a mark far out, and the centre too.", "Densities of states are of both spins, and are converged to about 5%, except beside narrow peaks and in dips. Those at the Fermi level are averaged over about 0.1 eV, so beside a steep edge they take in its tail."], "caution": "Some of these results are doubtful; see the notes after them.", "values": {"filled_shells": {"Ag 4d": {"electrons_per_atom": 9.8, "centre_eV": -4.99, "lower_mark_eV": -6.4, "upper_mark_eV": -3.6}, "Al 3p": {"electrons_per_atom": 2.7, "centre_eV": -3.46, "lower_mark_eV": -6.7, "upper_mark_eV": -0.5}}, "states_at_the_fermi_level_per_eV_per_atom": 0.26, "mean_states_per_eV_per_atom_in_ranges_from_the_fermi_level": {"−1.5 to 0 eV": 0.27, "−0.3 to 0 eV": 0.27, "0 to 0.3 eV": 0.27, "0 to 1.5 eV": 0.25}, "shares_at_the_fermi_level_percent": {"Al 3p": 27, "Ag 4d": 15, "the rest": 59}, "states_at_the_fermi_level_per_eV_per_atom_of_its_element": {"Ag 4d": 0.044, "Al 3p": 0.52}}, "structure": {"cell": {"a": 5.005, "b": 7.063, "c": 7.658, "alpha": 109.17, "beta": 95.54, "gamma": 89.62}, "sites": [["Ag", "1a", 0, 0, 0], ["Ag", "2i", 0.1358, 0.2536, 0.7873], ["Ag", "2i", 0.1983, 0.398, 0.1969], ["Ag", "2i", 0.2623, 0.526, 0.5978], ["Ag", "2i", 0.3328, 0.6637, 0.0025], ["Ag", "2i", 0.3847, 0.805, 0.4078], ["Ag", "2i", 0.4701, 0.929, 0.7986], ["Al", "2i", 0.0702, 0.1368, 0.3958]], "relaxed_in": "r²SCAN", "starting_structure": "a calculated one from the Alexandria database"}, "ground_state": {"method": "r²SCAN", "program": "our DFT code", "energy_above_hull_meV_per_atom": 21, "magnetic_order": "none"}, "notes_on_the_results": {"notes": ["Within 1.5 eV of the Fermi level the density of states, per eV and atom and averaged over about 0.1 eV, is highest (0.29) at −0.80 eV. Within 1.5 eV of the Fermi level it is lowest (0.23) at +1.35 eV.", "The rest of the states lies in shells that aren't named, such as most elements' outer s, or in no orbital, as between the atoms. At the Fermi level it is so large that the named shells are a poor description. Most metals' empty p shells aren't projected on, so their neighbours' counts and shares take in part of that weight."]}, "run_times": {"this_property": ["Our DFT code, r²SCAN single point with density of states (15 atoms, 210 k-points, 1,170-point k-mesh for the density of states): 87 s on 16 vCPUs (AMD EPYC)."]}}